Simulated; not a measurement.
{"formula": "MgS", "space_group": "P6_3mc", "property": "effective masses", "method": {"name": "r²SCAN without spin–orbit coupling or phonons, as the bare bands' conductivity masses, averaged over each edge's carriers at 300 K", "program": "The DFT code and BoltzTraP2 26.3.1", "known_error": "In our tests against HSE06 with spin–orbit coupling, r²SCAN's mean masses were 8% off for the electrons of 12 semiconductors and 13% off for the holes of nine, which were mostly too light."}, "notes": ["A carrier's mass is the harmonic mean over directions.", "The distance to the next band is the least at one k-point, among the states within 0.1 eV of the edge.", "The remaining notes are on the crystal's structure and ground state.", "The gap in r²SCAN is typically 20 to 30% too narrow, by our tests."], "structure": {"cell": {"a": 4.015, "c": 13.002}, "sites": [["Mg", "2a", 0, 0, 0], ["Mg", "2b", "1/3", "2/3", 0.2491], ["S", "2a", 0, 0, 0.311], ["S", "2b", "1/3", "2/3", 0.0607]], "relaxed_in": "r²SCAN", "starting_structure": "a calculated one from the Alexandria database"}, "values": {"electron_mass_mₑ": 0.29, "electron_masses_by_direction_mₑ": {"in the ab plane": 0.29, "along c": 0.28}, "electron_density_of_states_mass_mₑ": 0.28, "effective_density_of_conduction_states_at_300_K_per_cm3": 3.7e+18, "conduction_bottom_at": "Γ", "distance_to_the_next_conduction_band_eV": 1.17, "hole_mass_mₑ": 1.9, "hole_masses_by_direction_mₑ": {"in the ab plane": 3.4, "along c": 1.1}, "hole_density_of_states_mass_mₑ": 2.6, "effective_density_of_valence_states_at_300_K_per_cm3": 1.1e+20, "valence_top_at": "Γ", "distance_to_the_next_valence_band_eV": 0.0}, "ground_state": {"method": "r²SCAN", "program": "dft", "energy_above_hull_meV_per_atom": 27, "magnetic_order": "none"}, "notes_on_the_results": {"notes": ["The remaining notes are on the crystal's structure and ground state.", "The crystal lies 27 meV per atom above another structure of this formula, a measured one (COD 9008672) in space group Fm-3m."]}, "run_times": {"this_property": ["r²SCAN single point with band energies, 4 runs (8 atoms, 72 k-points): from 7 s (bands at 10 k-points) to 12 s (bands at 95 k-points) on 4 vCPUs (AMD EPYC), summing to 40 s.", "r²SCAN single point with band energies, 2 runs (8 atoms, 72 k-points, bands at 320 k-points): 9 to 10 s each on 16 vCPUs (AMD EPYC).", "BoltzTraP2, band interpolation and Boltzmann transport (8 atoms, 10 bands, 235 irreducible k-points): 30 s on 4 vCPUs (AMD EPYC).", "Together these used 9.7 vCPU-minutes."]}}